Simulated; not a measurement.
{"formula": "Mg(ClO2)2·6H2O", "space_group": "P4_2/nmc", "property": "phonon spectrum", "method": {"name": "harmonic phonons by finite displacements in r²SCAN+rVV10", "program": "Our DFT code for the forces and phonopy 4.13 for the interpolation, with our own scripts for the force constants and sums", "known_error": "In our tests of r²SCAN, 11 of 136 crystals with a measured structure had an imaginary mode, and in 7 crystals whose lowest mode was at 20i to 73i cm⁻¹, VASP's lay within 9 cm⁻¹ of it."}, "notes": ["The force constants are from frozen waves at 6 distinct wavevectors, on a superlattice that is at least 14 Å across.", "The LO–TO splitting is from Born charges and ε∞ found by perturbation theory in our DFT code with r²SCAN.", "The optical frequencies at Γ are without the shift of the longitudinal modes.", "The zone's boundary is listed only where a wave doubles the cell.", "The low modes, which move whole molecules or free atoms against one another, weren't tested against measurement.", "The dispersion's lines are in the reciprocal axes of the conventional cell, and run from Γ up to the wave that doubles the primitive cell. A point with * is interpolated, which is least sure for the lowest branches, and can make a real mode imaginary. At ζ = 0 the longitudinal modes have their shift for that direction. Only the lowest and the highest modes are listed, and … stands for the rest.", "A negative frequency is an imaginary one.", "The remaining notes are on the crystal's structure and ground state.", "In a crystal of molecules, the gap in r²SCAN+rVV10 was typically 35 to 45% narrower than by G₀W₀ in our tests."], "caution": "Some of these results are doubtful; see the notes after them.", "structure": {"origin_choice": 2, "cell": {"a": 7.392, "c": 9.668}, "sites": [["Mg", "2a", 0.75, 0.25, 0.75], ["H", "8g", 0.25, 0.6408, 0.5163], ["H", "16h", 0.0563, 0.0559, 0.1934], ["Cl", "4d", 0.25, 0.25, -0.0007], ["O", "4c", 0.75, 0.25, 0.5398], ["O", "8f", 0.0542, 0.9458, 0.25], ["O", "8g", 0.25, 0.0774, 0.5956]], "relaxed_in": "r²SCAN+rVV10", "starting_structure": "a calculated one from the Materials Project"}, "values": {"has_imaginary_modes": true, "most_imaginary_frequency_cm-1": -67, "most_imaginary_at": "M", "highest_frequency_cm-1": 3626, "optical_frequencies_at_gamma_cm-1": [-60, -54, -54, -52, -41, -41, 51, 51, 55, 55, 65, 65, 83, 84, 84, 85, 85, 89, 109, 110, 110, 116, 116, 121, 121, 123, 127, 164, 164, 168, 168, 171, 171, 193, 201, 242, 242, 251, 251, 256, 256, 256, 256, 263, 263, 284, 284, 289, 289, 305, 313, 323, 335, 373, 375, 379, 398, 406, 406, 412, 415, 415, 419, 442, 453, 472, 472, 479, 479, 487, 488, 536, 560, 562, 609, 609, 619, 626, 644, 644, 651, 670, 676, 676, 678, 696, 698, 698, 726, 726, 734, 734, 738, 742, 759, 783, 789, 802, 802, 816, 818, 822, 822, 822, 830, 830, 831, 831, 832, 869, 874, 1607, 1608, 1610, 1611, 1660, 1660, 1677, 1677, 1679, 1679, 1710, 1714, 3334, 3335, 3352, 3352, 3354, 3354, 3355, 3355, 3384, 3384, 3384, 3384, 3389, 3436, 3439, 3460, 3532, 3540, 3541, 3554, 3570, 3570, 3570, 3570], "highest_longitudinal_frequency_at_gamma_cm-1": 3616, "frequencies_at_zone_boundary_cm-1": {"M": [-67, -67, -46, -46, -46, -46, 7, 7, 60, 60, 78, 78, 82, 82, 82, 82, 85, 85, 103, 103, 104, 104, 117, 117, 160, 160, 160, 160, 172, 172, 180, 180, 182, 182, 186, 186, 193, 193, 218, 218, 230, 230, 238, 238, 249, 249, 251, 251, 282, 282, 288, 288, 299, 299, 345, 345, 361, 361, 402, 402, 413, 413, 415, 415, 427, 427, 428, 428, 476, 476, 480, 480, 481, 481, 569, 569, 596, 596, 617, 617, 630, 630, 634, 634, 673, 673, 688, 688, 703, 703, 716, 716, 735, 735, 737, 737, 750, 750, 796, 796, 807, 807, 816, 816, 825, 825, 833, 833, 837, 837, 838, 838, 855, 855, 1607, 1607, 1607, 1607, 1679, 1679, 1679, 1679, 1682, 1682, 1694, 1694, 3352, 3352, 3353, 3353, 3357, 3357, 3359, 3359, 3379, 3379, 3396, 3396, 3418, 3418, 3421, 3421, 3513, 3513, 3522, 3522, 3611, 3611, 3623, 3623], "R": [-67, -67, -49, -49, -35, -35, 29, 29, 39, 39, 67, 67, 69, 69, 77, 77, 89, 89, 99, 99, 104, 104, 109, 109, 117, 117, 139, 139, 166, 166, 167, 167, 182, 182, 182, 182, 199, 199, 218, 218, 243, 243, 249, 249, 253, 253, 262, 262, 282, 282, 285, 285, 308, 308, 343, 343, 362, 362, 395, 395, 407, 407, 419, 419, 428, 428, 433, 433, 474, 474, 479, 479, 487, 487, 556, 556, 593, 593, 620, 620, 625, 625, 646, 646, 662, 662, 694, 694, 712, 712, 716, 716, 730, 730, 734, 734, 743, 743, 793, 793, 813, 813, 814, 814, 821, 821, 822, 822, 823, 823, 846, 846, 872, 872, 1607, 1607, 1609, 1609, 1669, 1669, 1670, 1670, 1690, 1690, 1702, 1702, 3341, 3341, 3350, 3350, 3356, 3356, 3372, 3372, 3377, 3377, 3381, 3381, 3421, 3421, 3449, 3449, 3519, 3519, 3541, 3541, 3570, 3570, 3621, 3621], "A": [-66, -66, -47, -47, -47, -47, 19, 19, 71, 71, 71, 71, 80, 80, 82, 82, 87, 87, 103, 103, 103, 103, 117, 117, 157, 157, 168, 168, 169, 169, 169, 169, 186, 186, 189, 189, 189, 189, 224, 224, 224, 224, 246, 246, 246, 246, 248, 248, 285, 285, 285, 285, 299, 299, 350, 350, 356, 356, 410, 410, 410, 410, 413, 413, 426, 426, 426, 426, 478, 478, 478, 478, 482, 482, 566, 566, 603, 603, 631, 631, 631, 631, 632, 632, 637, 637, 710, 710, 710, 710, 717, 717, 725, 725, 742, 742, 742, 742, 797, 797, 812, 812, 820, 820, 820, 820, 826, 826, 836, 836, 836, 836, 859, 859, 1607, 1607, 1608, 1608, 1679, 1679, 1680, 1680, 1680, 1680, 1693, 1693, 3352, 3352, 3352, 3352, 3357, 3357, 3359, 3359, 3376, 3376, 3400, 3400, 3420, 3420, 3420, 3420, 3512, 3512, 3523, 3523, 3616, 3616, 3616, 3616], "X": [-63, -63, -54, -54, -34, -34, 34, 34, 39, 39, 66, 66, 72, 72, 79, 79, 83, 83, 101, 101, 103, 103, 108, 108, 119, 119, 139, 139, 164, 164, 171, 171, 178, 178, 182, 182, 199, 199, 217, 217, 244, 244, 251, 251, 254, 254, 261, 261, 282, 282, 285, 285, 308, 308, 342, 342, 362, 362, 395, 395, 407, 407, 420, 420, 429, 429, 434, 434, 476, 476, 479, 479, 485, 485, 559, 559, 589, 589, 604, 604, 645, 645, 657, 657, 666, 666, 673, 673, 708, 708, 715, 715, 733, 733, 739, 739, 744, 744, 793, 793, 813, 813, 816, 816, 817, 817, 821, 821, 827, 827, 851, 851, 869, 869, 1608, 1608, 1609, 1609, 1668, 1668, 1670, 1670, 1690, 1690, 1703, 1703, 3341, 3341, 3350, 3350, 3356, 3356, 3372, 3372, 3381, 3381, 3381, 3381, 3421, 3421, 3444, 3444, 3522, 3522, 3540, 3540, 3570, 3570, 3623, 3623], "Z": [-56, -56, -54, -54, -44, -44, 14, 14, 33, 33, 57, 57, 64, 64, 69, 69, 75, 75, 85, 85, 94, 94, 116, 116, 117, 117, 125, 125, 130, 130, 159, 159, 168, 168, 171, 171, 205, 205, 244, 244, 249, 249, 256, 256, 256, 256, 263, 263, 286, 286, 287, 287, 312, 312, 328, 328, 374, 374, 386, 386, 406, 406, 416, 416, 427, 427, 440, 440, 473, 473, 477, 477, 490, 490, 539, 539, 605, 605, 618, 618, 622, 622, 631, 631, 683, 683, 696, 696, 706, 706, 718, 718, 722, 722, 738, 738, 750, 750, 787, 787, 801, 801, 820, 820, 822, 822, 827, 827, 830, 830, 831, 831, 878, 878, 1607, 1607, 1612, 1612, 1660, 1660, 1677, 1677, 1679, 1679, 1712, 1712, 3335, 3335, 3353, 3353, 3353, 3353, 3355, 3355, 3384, 3384, 3385, 3385, 3406, 3406, 3490, 3490, 3534, 3534, 3550, 3550, 3570, 3570, 3570, 3570]}, "dispersion_cm-1": {"(ζ, 0, 0)": {"ζ = 0": [-60, -54, -54, -52, -41, -21, 0, 0, 0, 51, 51, 55, 55, 65, 65, 83, 84, 84, 85, 85, 89, 109, "…", 3541, 3554, 3570, 3570, 3570, 3616], "ζ = 1/4*": [-62, -60, -52, -47, -47, -23, 13, 20, 43, 50, 63, 63, 63, 66, 69, "…", 3546, 3570, 3570, 3599, 3624], "ζ = 5/12*": [-63, -62, -54, -52, -38, -29, 27, 33, 40, 44, 65, 66, 70, 70, 77, "…", 3539, 3542, 3570, 3570, 3617, 3626], "ζ = 1/2": [-63, -63, -54, -54, -34, -34, 34, 34, 39, 39, 66, 66, 72, 72, 79, 79, 83, 83, 101, 101, 103, 103, 108, 108, 119, 119, 139, 139, 164, 164, "…", 3444, 3444, 3522, 3522, 3540, 3540, 3570, 3570, 3623, 3623]}, "(ζ, ζ, 0)": {"ζ = 0": [-60, -54, -54, -52, -41, -21, 0, 0, 0, 51, 51, 55, 55, 65, 65, 83, 84, 84, 85, 85, 89, 109, "…", 3541, 3554, 3570, 3570, 3570, 3616], "ζ = 1/4*": [-64, -62, -49, -49, -42, -36, -6, 18, 56, 60, 64, 68, 68, 72, 76, "…", 3528, 3594, 3595, 3602, 3619], "ζ = 1/2": [-67, -67, -47, -47, -46, -46, 7, 7, 60, 60, 78, 78, 82, 82, 82, 82, 85, 85, 103, 103, 104, 104, 117, 117, 160, 160, 160, 160, 172, 172, "…", 3421, 3421, 3513, 3513, 3522, 3522, 3611, 3611, 3623, 3623]}, "(0, 0, ζ)": {"ζ = 0": [-60, -54, -54, -52, -41, -41, 0, 0, 0, 51, 51, 55, 55, 65, 65, 83, 84, 84, 85, 85, 89, 109, 110, 110, 116, "…", 3539, 3541, 3555, 3570, 3570, 3570, 3570], "ζ = 1/4*": [-59, -54, -54, -53, -42, -42, 9, 9, 30, 39, 39, 63, 63, 66, 66, 78, 80, 80, 85, 85, 87, 105, 111, "…", 3536, 3545, 3554, 3570, 3570, 3570, 3570], "ζ = 1/2": [-56, -56, -54, -54, -44, -44, 15, 15, 33, 33, 57, 57, 64, 64, 69, 69, 75, 75, 85, 85, 94, 94, 116, 116, 117, 117, 125, 125, 130, 130, "…", 3490, 3490, 3534, 3534, 3550, 3550, 3570, 3570, 3570, 3570]}}, "density_of_states": {"bin_width_cm-1": 200, "percent_of_modes": [20, 15, 12, 15, 9, 0, 0, 0, 8, 0, 0, 0, 0, 0, 0, 0, 8, 7, 1], "percent_imaginary": 4.0}, "mean_frequency_cm-1": null, "zero_point_energy_meV_per_atom": null, "vibrational_entropy_J_per_K_mol_atoms": null, "isochoric_heat_capacity_J_per_K_mol_atoms": null}, "ground_state": {"method": "r²SCAN+rVV10", "program": "our DFT code", "energy_above_hull_meV_per_atom": 91, "magnetic_order": "none"}, "notes_on_the_results": {"notes": ["There are imaginary modes at 6 of the 6 wavevectors that were calculated. The lowest calculated mode is 67i cm⁻¹ at M. It has 90% of its kinetic energy on O. O moves furthest. So the crystal would distort at 0 K, unless zero-point motion prevents it. Heat can make such a structure stable, which harmonic phonons can't show.", "The sums over the modes don't count as values, since they need every mode to be real. With every imaginary mode, which is 4.0% of all, taken as a real one of the same size, the sums over the zone give a mean frequency of 989 cm⁻¹, a zero-point energy of 184.0 meV per atom, and at 298 K an entropy of 16.4 and a heat capacity of 13.5 J/(K·mol of atoms). The lowest gap in the spectrum runs from 209 to 217 cm⁻¹."]}, "run_times": {"this_property": ["Our DFT code, r²SCAN+rVV10 single point, 98 runs: from 11 s (50 atoms, 32 k-points) to 56 s (100 atoms, 16 k-points) on 16 vCPUs (Intel Xeon), summing to 52 min.", "Our DFT code, r²SCAN DFPT permittivity and Born charges with their ground state (50 atoms, 3×3×3 k-mesh, further k-points of its own for the field's response): 30 s on 16 vCPUs (Intel Xeon).", "phonopy, phonon spectrum and thermal properties from given force constants (50 atoms): 8 s on 4 vCPUs (AMD EPYC).", "phonopy, phonon density of states from given force constants (50 atoms): 3 s on 4 vCPUs (AMD EPYC).", "phonopy, phonon dispersion from given force constants (50 atoms): 2 s on 4 vCPUs (AMD EPYC).", "Together these used 14 vCPU-hours."]}}